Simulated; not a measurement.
{"property": "adsorption energy beyond DFT", "adsorbate": "Hf(NMe2)4", "adsorbate_name": "tetrakis(dimethylamido)hafnium", "adsorbate_formula": "C8H24HfN4", "surface": "Mo(110), with half a layer of O in threefold hollows (2×1)", "series": ["Adsorption of compounds of Hf on Mo(110), with half a layer of O in threefold hollows (2×1), changing the ligands", "Adsorption of the compounds M(NMe2)4 on Mo(110), with half a layer of O in threefold hollows (2×1), changing the central atom M", "Adsorption of Hf(NMe2)4 on metals with adsorbed O, changing the metal, with its usual cover of O", "Adsorption of Hf(NMe2)4 on the metals, nitrides and oxides that meet in selective deposition, changing the surface"], "definition": "The energy of the slab with one adsorbate, less those of the relaxed clean slab and the free adsorbate, so that a negative one means binding. It has no zero-point, thermal or spin–orbit term.", "slab": "The slab was cut from the bulk crystal, with 4 atomic layers. The lowest 2 are held at the bulk's places. Its cell has 64 Mo and 8 O, and one adsorbate on one side, which is 0.89 per nm².", "structures": "A value beyond DFT is from single points on r²SCAN+rVV10's lattice and structures, and not at its own minimum. The structure with the adsorbate is the lowest found in which it stays whole, from poses that learned potentials proposed. Its Hf is bonded to 2 O of the surface; 1 of its N is bonded to 1 Mo of the surface; 1 of its N is bonded to 2 Mo of the surface.", "methods": {"RPA": "Exact exchange and the RPA's correlation on PBEsol's orbitals, with PAW, cutoffs of 570 eV for the orbitals and 200 eV for the response, and the DFT code's own corrections for that cutoff and for the mesh. It takes the whole slab, without spin, in a cell 26 Å high, with a shifted 2×2 mesh, and the free adsorbate in a box. The slab has Fermi–Dirac smearing of 0.1 eV.", "the functionals": "Plane-wave PAW DFT, with a dipole correction and Gaussian smearing of 0.2 eV, extrapolated to none. r²SCAN+rVV10 relaxed the slabs at a cutoff of 570 eV with a Γ-centred 3×3 mesh. rev-vdW-DF2 and vdW-DF2 each relaxed the lowest structure and its references again, with no search of its own (so a looser form may be lower in it) and with the slab scaled to its own lattice, at 510 eV (570 for vdW-DF2). The free adsorbate is in a box, at Γ with 0.01 eV of smearing, relaxed from a conformer that the learned potential OrbMol chose. The DFT code's cutoffs are the middle of a smooth edge, and its single points have its search for lower electronic states. The slab's runs have no spin."}, "known_errors": {"beyond DFT": "This sort of face and adsorbate is unchecked against measurements. Against 16 measured energies of NH₃ and small organic molecules on Cu, Ag, Au and Pt, RPA erred by 0.12 eV (18%) on average, and missed our marks for changes between like cases; r²SCAN+rVV10 erred by 0.22 eV (31%) in the same cases. In tests of convergence alone, a finer mesh or a higher response cutoff moved the RPA by 0.01 eV (1%) on average.", "the functionals": "This sort of face wasn't checked against measurements. On others r²SCAN+rVV10 mostly bound small adsorbates too strongly, with mean errors of 23% for atoms, radicals and CO on bare metals, 31% for other molecules there and 41% on bare conducting compounds. Against the RPA on its own structures, on Cu, Ru, Mo and TiN, r²SCAN+rVV10 bound molecules more strongly by 0.42 eV on average (44%, in 38 cases), and atoms and radicals by 0.45 eV (12%, in 17). rev-vdW-DF2 did so by 21% and 13%. In 70 random cases, two searches that were at least as thorough as this one differed by over 0.05 eV in five (by up to 1.2 eV, or about 50%), and in a sixth only one of them found a minimum with the molecule whole. So a lower structure is missed in a few per cent or more. In 25 cases, 1.3 to 2 times the area moved the energy by 0.02 eV on average (1%), and 0.19 at most. On ten metallic faces two more held layers moved CO's and O's energies by 0.06 eV on average (2%), and by 0.13 at most."}, "notes": ["The pattern of O is borrowed from W(110).", "In r²SCAN+rVV10 the search also met a lower product of a reaction, so the whole adsorbate is at best metastable."], "doubts": ["Some of these results are doubtful; see the notes after them."], "adsorption_energy_eV": {"RPA": -3.15, "r²SCAN+rVV10": -3.36, "rev-vdW-DF2": -2.78, "vdW-DF2": -2.11}, "agreement": "All the methods agree on the sign.", "structure": {"about": "In Å, from the slab's nearest atom, with z along the outward normal.", "cell_ang": [[10.891, 0.0, 0.0], [-3.63, 10.268, 0.0], [0.0, 0.0, 32.0]], "adsorbate": ["Hf 5.12 1.39 1.86", "C 4.38 2.66 4.61", "N 4.87 2.87 3.25", "C 4.93 4.30 2.99", "H 5.10 3.02 5.36", "H 3.44 3.21 4.77", "H 4.18 1.60 4.80", "H 3.96 4.77 3.18", "H 5.19 4.51 1.95", "H 5.67 4.80 3.64", "C 5.23 -1.59 2.85", "N 5.45 -0.18 3.13", "C 6.13 -0.05 4.41", "H 4.56 -2.04 3.60", "H 4.79 -1.74 1.87", "H 6.17 -2.15 2.87", "H 6.39 0.99 4.62", "H 7.07 -0.63 4.41", "H 5.52 -0.43 5.24", "C 2.18 2.32 1.94", "N 2.95 1.21 1.33", "C 2.40 -0.03 1.89", "H 2.23 2.27 3.04", "H 1.12 2.26 1.66", "H 2.57 3.29 1.63", "H 2.58 -0.08 2.97", "H 1.32 -0.11 1.73", "H 2.86 -0.91 1.44", "C 7.69 3.12 1.67", "N 7.38 1.83 1.02", "C 8.13 0.79 1.77", "H 7.15 3.94 1.18", "H 7.38 3.11 2.72", "H 8.76 3.34 1.63", "H 7.82 -0.21 1.48", "H 9.21 0.89 1.62", "H 7.95 0.91 2.85"], "nearest_atoms_of_the_slab": ["O 0.00 0.00 0.00", "O 4.73 2.70 0.15", "O 10.09 2.61 0.05", "O 5.43 0.02 0.12", "Mo 3.10 1.65 -0.92", "Mo 8.57 1.71 -1.04", "Mo 6.06 1.71 -1.08", "O 9.17 5.18 0.00", "Mo 7.71 4.39 -1.21", "O 3.69 5.17 0.00", "O 6.39 -2.55 0.02", "Mo 6.87 -0.92 -1.11", "Mo 4.03 -0.82 -1.20", "Mo 0.55 1.64 -1.12", "O 0.93 -2.56 0.02", "Mo 1.44 -0.93 -1.13", "Mo 2.26 4.32 -1.19", "Mo 5.10 4.24 -1.14", "Mo 9.47 -0.81 -1.20", "Mo 10.56 4.21 -1.12", "Mo 4.97 -3.38 -1.17", "Mo 2.39 -3.47 -1.12", "Mo 6.79 6.89 -1.16"]}, "notes_on_the_results": {"doubts": ["It counts as whole, but has 1 Hf–N bond stretched by over 18%, and so has gone part of the way to a reaction."]}, "run_times": ["the RPA on PBEsol's orbitals, in the DFT code, 2 runs (72 to 109 atoms): 264 to 293 s each on one H200.", "the RPA on PBEsol's orbitals, for the free adsorbate, in the DFT code (37 atoms): 140 s on one H200."]}